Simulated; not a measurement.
{"formula": "C6H20N2S6", "space_group": "P2/c", "property": "band gap", "method": {"name": "HSE06, without phonons or spin–orbit coupling, but for the values that name the coupling", "program": "dft", "known_error": ""}, "notes": ["Coordinates of k are in the reciprocal axes of the conventional cell."], "structure": {"cell": {"a": 10.18, "b": 5.584, "c": 13.137, "beta": 97.96}, "sites": [["C", "4g", 0.0907, 0.1178, 0.389], ["C", "4g", 0.1961, 0.2477, 0.9662], ["C", "4g", 0.3239, 0.0359, 0.3759], ["H", "4g", -0.0064, 0.0329, 0.3817], ["H", "4g", 0.0977, 0.3251, 0.9646], ["H", "4g", 0.095, 0.2463, 0.3271], ["H", "4g", 0.1135, 0.207, 0.4633], ["H", "4g", 0.1643, 0.1693, 0.8122], ["H", "4g", 0.2269, 0.1581, 0.0393], ["H", "4g", 0.2674, 0.3867, 0.9541], ["H", "4g", 0.3158, 0.1515, 0.3086], ["H", "4g", 0.3532, 0.1393, 0.4457], ["H", "4g", 0.3945, 0.1073, 0.8685], ["N", "4g", 0.1917, 0.0712, 0.8815], ["S", "4g", 0.1412, 0.3892, 0.6829], ["S", "4g", 0.3202, 0.2832, 0.6441], ["S", "4g", 0.4586, 0.4515, 0.1713]], "relaxed_in": "r²SCAN+rVV10", "starting_structure": "a calculated one from the Materials Project"}, "values": {"band_gap_eV": 2.86, "gap_type": "indirect, but nearly direct", "valence_top_at": "zone-boundary point k = (0, 0.5, 0)", "conduction_bottom_at": "zone-boundary point k = (0.5, 0.5, 0)", "least_direct_gap_eV": 2.88, "least_direct_gap_at": "zone-boundary point k = (0, 0.5, 0)", "band_gap_with_spin_orbit_eV": 2.86}, "ground_state": {"method": "r²SCAN+rVV10", "program": "dft", "energy_above_hull_meV_per_atom": 81, "band_gap_eV": 2.05, "magnetic_order": "none"}, "notes_on_the_results": {"notes": ["Spin–orbit coupling doesn't change the gap in r²SCAN on this structure, and so is taken not to change HSE06's."]}, "run_times": {"this_property": ["HSE06 single point with band energies (68 atoms, 18 k-points, bands at 6 k-points): 29 s on 32 vCPUs (Intel Xeon).", "r²SCAN single point, 2 runs (68 atoms): 10 s (16 k-points) and 21 s (60 k-points) on 16 vCPUs.", "r²SCAN single point with band energies, 2 runs (68 atoms, 16 k-points): 9 s (bands at 21 k-points) and 17 s (bands at 44 k-points) on 16 vCPUs.", "r²SCAN+SOC single point with band energies (68 atoms, 16 k-points, with a search for the band edges over many further k-points): 38 s on 16 vCPUs (Intel Xeon).", "Together these used 41 vCPU-minutes.", "Of these, the runs added for a study of the band edges with spin–orbit coupling (methods run: r²SCAN, r²SCAN+SOC) used 25 vCPU-minutes.", "A calculation may also rest on runs that weren't added for it."]}}